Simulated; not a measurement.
{"formula": "Ba2SnO4", "space_group": "I4/mmm", "property": "vacancy", "of": {"defect": "Ba vacancy", "charge": 0}, "method": {"name": "r²SCAN supercell, relaxed in a fixed cell", "program": "dft", "known_error": "In 25 pure metals the vacancy's energy was 0.3 eV from the measured one on average and up to 1.1 eV off, and five vacancies other than O's in compounds with a gap were 0.2 to 1.1 eV too low; no alloy or metallic compound was checked, and of magnetic compounds only two oxides, whose O vacancies were 0.3 and 0.9 eV too high."}, "notes": ["It is in a supercell of 63 atoms that repeats every 11.1 Å.", "In the compound the chemical potential of Ba is at most its element's, and wherever it is lower, the vacancy costs less by as much.", "Only the neutral defect was calculated, though in a crystal with a gap a charged one may cost less.", "The values leave out spin–orbit coupling.", "The remaining notes are on the crystal's structure and ground state.", "The gap in r²SCAN is typically 20 to 30% too narrow, by our tests."], "caution": "Some of these results are doubtful; see the notes after them.", "structure": {"cell": {"a": 4.158, "c": 13.315}, "sites": [["Ba", "4e", 0, 0, 0.3539], ["Sn", "2a", 0, 0, 0], ["O", "4c", 0, 0.5, 0], ["O", "4e", 0, 0, 0.1552]], "relaxed_in": "r²SCAN", "starting_structure": "a measured one from the Crystallography Open Database"}, "values": {"formation_energy_with_its_atom_put_in_its_element_eV": 9.08, "the_same_with_no_atom_moved_eV": 10.21, "element_as": "bcc Ba (space group Im-3m)", "change_of_net_moment_muB": null}, "ground_state": {"method": "r²SCAN", "program": "dft", "energy_above_hull_meV_per_atom": 0, "magnetic_order": "none"}, "notes_on_the_results": {"notes": ["Relaxing moves the nearest atoms: 9 O by 0.08 to 0.22 Å outwards.", "It has no moment. A state with 2.0 μB lies 0.05 eV lower in this cell. It was set aside, since it lies higher once each has its estimated correction for band filling. That estimate is rough for such a vacancy, so its moment is unsure. The crystal's gap in r²SCAN is 3.45 eV, and the vacancy leaves 2.0 holes in the valence band or near it. Electrons or holes crowd the band of so small a cell, and an estimate of that, 0.18 eV, has been taken off the energy. Even so, the vacancy's energy can lie 0.5 eV from a lone one's.", "Many real oxides, nitrides and halides trap a hole on one or two anions beside a cation's vacancy, and a functional without exact exchange tends to spread it. So such a vacancy's empty levels may lie much deeper in the gap, and nothing here shows that it is a shallow acceptor.", "A learned potential (PET-OMat) gave DFT its first guess, and found no other low minimum by pushing the atoms around this vacancy. Three further starting structures for DFT had a new bond between two of the vacancy's anions. Those gave no clearly lower form. Also relaxed: the same site from a starting structure with bonded anions, 0.67 eV higher (its largest move is O's 1.23 Å and its shortest new contact is O–O at 1.54 Å); the same site from a starting structure with bonded anions, 1.47 eV higher (its largest move is O's 0.80 Å and its shortest new contact is O–O at 1.57 Å)."]}, "run_times": {"this_property": ["The learned potential PET-OMat, relaxations of a supercell with a vacancy (62 atoms, 1 defect position): 36 s on 16 vCPUs (AMD EPYC).", "r²SCAN relaxation in a fixed cell, 7 runs (2×2×2 k-mesh): from 20 s (62 atoms, 4 steps) to 50 s (62 atoms, 12 steps) on 16 vCPUs (AMD EPYC), summing to 4.3 min.", "r²SCAN single point, 9 runs (62 atoms): from 23 s to 42 s (both of those: 2×2×2 k-mesh, spin-polarised) on 16 vCPUs (AMD EPYC), summing to 4.9 min.", "r²SCAN single point, 3 runs: from 4 s (7 atoms, 72 k-points) to 47 s (62 atoms, 2×2×2 k-mesh) on 4 vCPUs (AMD EPYC), summing to 58 s.", "Together these used 2.7 vCPU-hours.", "Its runs, timed or not, include those on the perfect crystal, but not any shared ones behind its element's energy."]}}